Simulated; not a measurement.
{"formula": "Sr2V3O8(OH)", "space_group": "P2_1/m", "property": "relaxed structure and formation energy", "method": {"name": "r²SCAN+U (U = 1 eV on V)", "program": "dft", "known_error": "On oxides and halides with a U in our tests, it missed measured formation enthalpies by 0.03 eV per atom and volumes by 1% on average. Its competing phases and elements may have used any of our builds. Put on one zero, their energies agreed within 0.13 meV per atom in nine of ten, but about one magnetic run in fifty ended in another state."}, "notes": ["The hull is built from a list of measured and predicted phases of these elements, in the same method. Most of those were relaxed by a learned potential and then loosely by DFT, which in a few left the potential's cell as it was.", "The energies of the metals with a U, and of O₂, F₂ and Cl₂, each have a shift that is fitted to measured formation enthalpies.", "A label such as Sr1 counts that element's sites, in the structure's order.", "Our list of phases has no other structure of this formula, so none was compared.", "In our tests on oxides, the gap in r²SCAN with a U missed measured ones by 0.5 eV on average, and was about as often too wide as too narrow.", "r²SCAN+U can choose the wrong magnetic order, or give one to a crystal that really has none."], "caution": "Some of these results are doubtful; see the notes after them.", "values": {"formation_energy_eV_per_atom": -2.719, "energy_above_hull_meV_per_atom": 0, "band_gap_eV": 1.66, "gap_is_direct": false, "least_direct_gap_eV": 1.67, "density_g_per_cm3": 4.15, "volume_Å3_per_atom": 12.63, "magnetic_order": "antiferromagnetic", "kind_of_order_is_decided_in_this_method": true, "net_moment_μB_per_formula_unit": 0.0, "dimensions_of_bonding": 3, "is_polar": false, "nearest_neighbours_Å": {"O–H": 0.99, "V–O": 1.67, "Sr–O": 2.52}, "neighbours": {"Sr1": "8 O at 2.56 to 2.92 Å", "Sr2": "11 O at 2.52 to 3.14 Å", "V1": "6 O (2 at 1.97, 2 at 2.00 and 2 at 2.06 Å) [VO₆ octahedron, angles 82 to 98°]", "V2 and V3": "4 O at 1.67 to 1.78 Å [VO₄ tetrahedron, angles 105 to 112°]", "O1": "3 V (1 at 1.78 and 2 at 2.06 Å) and 1 Sr at 2.92 Å", "O2": "1 V at 1.67 Å and 4 Sr (1 at 2.62, 1 at 2.83 and 2 at 3.14 Å)", "O3": "1 H at 1.63 Å (bonded to another atom), 1 V at 1.68 Å and 1 Sr at 2.63 Å", "O4": "1 H at 0.99 Å, 2 V at 2.00 Å (V–O–V 99°) and 1 Sr at 2.69 Å", "O5": "1 V at 1.67 Å and 2 Sr at 2.52 and 2.82 Å", "O6": "2 V at 1.76 and 1.97 Å (122° apart) and 2 Sr at 2.56 and 2.99 Å", "O7": "1 V at 1.70 Å and 3 Sr (1 at 2.57, 1 at 2.59 and 1 at 2.74 Å)", "H": "1 O at 0.99 Å, facing 1 O at 1.63 Å (O–H···O 178°)"}, "shortest_distances_of_other_pairs_Å": {"V–V": 3.06, "Sr–V": 3.36, "Sr–Sr": 3.86}, "lowest_mixture_of_other_formulas": [{"formula": "Sr2V2O7", "space_group": "P-1", "share_of_atoms": 0.326, "formation_energy_eV_per_atom": -2.94, "structure_is_from": "the Materials Project"}, {"formula": "Sr5V3O12(OH)", "space_group": "P6_3", "share_of_atoms": 0.326, "formation_energy_eV_per_atom": -2.968, "structure_is_from": "the Materials Project"}, {"formula": "V3O5(OH)", "space_group": "Cm", "share_of_atoms": 0.296, "formation_energy_eV_per_atom": -2.305, "structure_is_by_analogy": true}, {"formula": "V(OH)3", "space_group": "R-3", "share_of_atoms": 0.052, "formation_energy_eV_per_atom": -1.63, "structure_is_by_analogy": true}], "energy_above_that_mixture_meV_per_atom": -26}, "measured": ["Measured at an unlisted temperature: a = 7.625 Å, b = 6.090 Å, c = 8.815 Å and β = 112.15° (Sanjeewa et al., Inorganic Chemistry, 2015; COD 4343621). The relaxed volume is the same. In the measured cell, the relaxed fractional coordinates put every atom but H within 0.06 Å of its measured place, and every H within 0.14 Å. A measured place of H is often rough, above all where it was found with X-rays, which hardly see H and put it too near the atom that it is bonded to.", "Measured: volume 12.64 Å³/atom (293 K, diffraction)."], "structure": {"cell": {"a": 7.611, "b": 6.116, "c": 8.773, "beta": 111.88}, "sites": [["Sr", "2e", 0.2628, 0.25, 0.7514], ["Sr", "2e", 0.6712, 0.25, 0.5902], ["V", "2a", 0, 0, 0], ["V", "2e", 0.0393, 0.25, 0.3407], ["V", "2e", 0.4434, 0.25, 0.1761], ["O", "2e", 0.1953, 0.25, 0.0575], ["O", "2e", 0.2705, 0.25, 0.4553], ["O", "2e", 0.5471, 0.25, 0.0375], ["O", "2e", 0.8183, 0.25, 0.9205], ["O", "2e", 0.9247, 0.25, 0.4701], ["O", "4f", 0.0144, 0.5117, 0.7801], ["O", "4f", 0.4889, 0.527, 0.7003], ["H", "2e", 0.7135, 0.25, 0.9621]], "relaxed_in": "r²SCAN+U (U = 1 eV on V)", "before_relaxation": {"source": "a measured one from the Crystallography Open Database", "space_group": "P2_1/m", "cell": {"a": 7.625, "b": 6.09, "c": 8.815, "beta": 112.15}, "sites": [["Sr", "2e", 0.2624, 0.25, 0.7537], ["Sr", "2e", 0.678, 0.25, 0.5946], ["V", "2a", 0, 0, 0], ["V", "2e", 0.0387, 0.25, 0.3394], ["V", "2e", 0.4436, 0.25, 0.1789], ["O", "2e", 0.194, 0.25, 0.0577], ["O", "2e", 0.2682, 0.25, 0.455], ["O", "2e", 0.5473, 0.25, 0.0426], ["O", "2e", 0.8175, 0.25, 0.9197], ["O", "2e", 0.9241, 0.25, 0.4667], ["O", "4f", 0.0117, 0.5084, 0.7792], ["O", "4f", 0.4898, 0.5258, 0.6994], ["H", "2e", 0.732, 0.25, 0.965]]}}, "notes_on_the_results": {"notes": ["A learned potential took the relaxation's first steps, and DFT finished it. Its relaxation looked for no distortion of lower symmetry, except any that an order of spins or orbitals brings. A separate calculation of its harmonic phonons, in the same method, gave an imaginary mode. That may mean that the crystal would distort at 0 K, but in a metal or a magnet it can also be only an error of that calculation. These values are for the structure as given.", "Through its 8 O, Sr1 shares faces with 2 Sr, edges with 2 Sr and 4 V, and corners with 4 V. Through its 11 O, Sr2 shares faces with 4 Sr, edges with 2 Sr and 5 V, and corners with 2 Sr and 4 V. Through its 6 O, V1 shares edges with 4 Sr and 2 V, and corners with 4 V (V–O–V 122 to 131°). Through its 4 O, V2 shares edges with 3 Sr, and corners with 4 Sr and 2 V (V–O–V 122°). Through its 4 O, V3 shares edges with 2 Sr, and corners with 4 Sr and 2 V (V–O–V 131°).", "The formation energy is relative to fcc Sr (ferromagnetic in r²SCAN, unlike the real metal; the moments lower that metal by about 8 meV per Sr atom), V's fitted energy, O₂'s fitted energy and H₂ molecules.", "The relaxed crystal is itself among the listed phases, one from the Materials Project, and the Materials Project or the COD lists a sample in its space group.", "Occupations of the d shells' natural orbitals, out of 1 for each spin, with U = 1 eV on V: V1, majority 0.98, 0.97, 0.27, 0.22, 0.13 and minority 0.23, 0.20, 0.10, 0.08, 0.06; V2, 0.37, 0.36, 0.35, 0.30, 0.28 in both spins; V3, 0.36 × 2, 0.33, 0.30, 0.28 in both spins.", "The electrons with a U may settle in several states, and this is the lowest that a search found in this cell.", "The band gap is indirect, from the zone-boundary point k = (0, 0.5, 0.5) to Γ. The least direct gap lies at Γ. Here k is in the reciprocal axes of the conventional cell."]}, "run_times": {"relaxation_and_ground_state": ["The learned potential PET-OMat, first guess at the structure, which DFT may not use (30 atoms): 15 s on 4 vCPUs (AMD EPYC).", "r²SCAN+U single point, 21 runs (spin-polarised): from 9 s (30 atoms, 18 k-points, light settings) to 46 s (60 atoms, 18 k-points, light settings) on 16 vCPUs (AMD EPYC), summing to 7.6 min.", "r²SCAN+U single point (30 atoms, 24 k-points, light settings): 15 s on 4 vCPUs (AMD EPYC).", "r²SCAN+U search for the lowest filling of the orbitals, 2 runs (30 atoms, 8 k-points, spin-polarised, light settings): 35 s to 5.0 min each on 4 vCPUs (AMD EPYC).", "r²SCAN+U relaxation, 2 runs (30 atoms, 24 k-points, spin-polarised): 26 s (6 steps) and 29 s (7 steps) on 16 vCPUs (AMD EPYC).", "r²SCAN+U single point with band energies, 2 runs (30 atoms, 120 k-points, spin-polarised): 64 s (bands at 42 k-points) and 69 s (bands at 110 k-points) on 16 vCPUs (AMD EPYC).", "Together these used 3.3 vCPU-hours."]}}